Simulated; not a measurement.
{"formula": "SrMgSnCl6", "space_group": "P4_2nm", "property": "electric field gradients and quadrupole couplings", "method": {"name": "r²SCAN+rVV10", "program": "dft", "known_error": "In our tests on 74 crystals, 83 quadrupole couplings of various elements lay typically 10% from the measured ones, and within 25% four times in five, though small ones can be far off."}, "notes": ["The gradients are for atoms at rest. Vzz is the tensor's principal value of largest size. A coupling is the size of eQVzz/h, for the isotope's tabulated quadrupole moment Q (Stone, IAEA, INDC(NDS)-0833, 2021). A site's number counts its element's sites in the structure's order.", "Spin–orbit coupling is left out, which can move the gradients at and beside Sn. In our tests it moved some heavy elements' by next to nothing, and Bi's in Bi₂Se₃ by over half.", "The remaining notes are on the crystal's structure and ground state.", "The gap of a halide in r²SCAN+rVV10 is typically 25 to 35% too narrow, by our tests.", "With spin–orbit coupling a gap in r²SCAN+rVV10 is usually too narrow, so it needn't be nearer the real one than the gap without."], "caution": "Some of these results are doubtful; see the notes after them.", "values": {"sites": {"Sr": {"Vzz_1e21_V_per_m2": 2.03, "asymmetry": 0.6, "isotope": "87Sr", "quadrupole_coupling_size_MHz": 15.0, "highest_NQR_line_MHz": 2.42}, "Mg": {"Vzz_1e21_V_per_m2": -0.29, "asymmetry": 0.63, "isotope": "25Mg", "quadrupole_coupling_size_MHz": 1.41, "highest_NQR_line_MHz": 0.397}, "Sn": {"Vzz_1e21_V_per_m2": -1.71, "asymmetry": 0.66}, "Cl1": {"Vzz_1e21_V_per_m2": -6.24, "asymmetry": 0.45, "Vzz_axis": "at right angles to c", "isotope": "35Cl", "quadrupole_coupling_size_MHz": 12.3, "highest_NQR_line_MHz": 6.37}, "Cl2": {"Vzz_1e21_V_per_m2": 7.08, "asymmetry": 0.86, "Vzz_axis": "at 23° to its shortest bond (to Mg)", "isotope": "35Cl", "quadrupole_coupling_size_MHz": 14.0, "highest_NQR_line_MHz": 7.81}, "Cl3": {"Vzz_1e21_V_per_m2": 7.68, "asymmetry": 0.97, "isotope": "35Cl", "quadrupole_coupling_size_MHz": 15.2, "highest_NQR_line_MHz": 8.7}}}, "structure": {"cell": {"a": 6.397, "c": 12.437}, "sites": [["Sr", "2a", 0, 0, 0], ["Mg", "2a", 0, 0, 0.3337], ["Sn", "2a", 0, 0, 0.6676], ["Cl", "4c", 0.1852, 0.1852, 0.4836], ["Cl", "4c", 0.1892, 0.1892, 0.1861], ["Cl", "4c", 0.2192, 0.2192, 0.8323]], "relaxed_in": "r²SCAN+rVV10", "starting_structure": "a calculated one from the Alexandria database"}, "ground_state": {"method": "r²SCAN+rVV10", "program": "dft", "energy_above_hull_meV_per_atom": 78, "magnetic_order": "none"}, "notes_on_the_results": {"notes": ["By Löwdin's projections, Cl1's p orbital along the axis of Vzz holds 1.93 electrons, and the two across it 1.82 each on average; Cl2's p orbital along the axis of Vzz holds 1.79 electrons, and the two across it 1.90 each on average; Cl3's p orbital along the axis of Vzz holds 1.79 electrons, and the two across it 1.89 each on average. These counts move charge from anions to cations, so they compare only between sites with like neighbours, and to about 0.03 electron. In our tests an imbalance of under 0.2 electron followed the gradient poorly.", "Where the asymmetry is near 1, Vzz's sign and axis say little."]}, "run_times": {"this_property": ["r²SCAN+rVV10 single point with electric field gradients (18 atoms, 72 k-points): 54 s on 4 vCPUs (Intel Xeon).", "r²SCAN+rVV10 single point (18 atoms, 72 k-points): 71 s on 4 vCPUs (Intel Xeon).", "Together these used 8.3 vCPU-minutes."]}}